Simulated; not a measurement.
{"formula": "K2Cu2PdBr6", "space_group": "C2/m", "property": "band gap", "method": {"name": "HSE06, without phonons or spin–orbit coupling, but for the values that name the coupling", "program": "dft", "known_error": "In our tests on nine compounds of Pd, Pt or Ir without moments, none an oxide, fluoride or chloride, HSE06 missed the measured gap by 0.3 eV on average, either way."}, "notes": ["Coordinates of k are in the reciprocal axes of the conventional cell.", "The remaining notes are on the crystal's structure and ground state.", "r²SCAN binds monovalent Cu in halides too weakly against divalent Cu and the metal, by 0.3 to 0.5 eV for each Cu atom in our tests against measurement. So it makes the real CuCl, CuBr and CuI unstable, and halides with less Cu too stable."], "structure": {"cell": {"a": 14.218, "b": 7.155, "c": 5.977, "beta": 98.8}, "sites": [["K", "4i", 0.2041, 0, 0.7132], ["Cu", "4i", 0.4752, 0, 0.2728], ["Pd", "2a", 0, 0, 0], ["Br", "4i", 0.3099, 0, 0.2385], ["Br", "8j", 0.0767, 0.2384, 0.2616]], "relaxed_in": "r²SCAN+rVV10", "starting_structure": "a calculated one from the Alexandria database"}, "values": {"band_gap_eV": 1.67, "gap_type": "indirect", "valence_top_at": "zone-boundary point k = (0, 0, 0.5)", "conduction_bottom_at": "zone-boundary point k = (0.5, 0.5, −0.5)", "least_direct_gap_eV": 1.81, "least_direct_gap_at": "zone-boundary point k = (0.5, 0.5, −0.5)", "band_gap_with_spin_orbit_eV": 1.66}, "ground_state": {"method": "r²SCAN+rVV10", "program": "dft", "energy_above_hull_meV_per_atom": 34, "band_gap_eV": 0.66, "magnetic_order": "none"}, "notes_on_the_results": {"notes": ["The gap with spin–orbit coupling is HSE06's, less the 0.01 eV that the coupling takes from the gap in r²SCAN on this structure."]}, "run_times": {"this_property": ["HSE06 single point with band energies, 2 runs (11 atoms, 60 k-points): 16 s (bands at 3 k-points) and 33 s (bands at 1 k-point) on 16 vCPUs.", "r²SCAN single point, 2 runs (11 atoms): 14 s (32 k-points) and 34 s (147 k-points) on 4 vCPUs (Intel Xeon).", "r²SCAN single point with band energies (11 atoms, 90 k-points, bands at 135 k-points): 15 s on 16 vCPUs (Intel Xeon).", "r²SCAN single point with band energies (11 atoms, 90 k-points, bands at 24 k-points): 27 s on 4 vCPUs (Intel Xeon).", "r²SCAN+SOC single point with band energies (11 atoms, 60 k-points, with a search for the band edges over many further k-points): 12 s on 16 vCPUs (AMD EPYC).", "Together these used 25 vCPU-minutes.", "Of these, the runs added for a study of the band edges with spin–orbit coupling (methods run: r²SCAN, r²SCAN+SOC) used 12 vCPU-minutes.", "A calculation may also rest on runs that weren't added for it."]}}